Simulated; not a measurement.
{"formula": "CoNiB", "space_group": "Fmmm", "property": "plasma frequency and Fermi velocity", "method": {"name": "r²SCAN", "program": "The DFT code and BoltzTraP2 26.3.1", "known_error": "In our tests on 28 metals, its plasma frequencies missed the measured ones by 13% in the median and were mostly too high, most of all in the magnets Fe and FeSn, at 1.7 and 2.6 times the measured."}, "notes": ["BoltzTraP2 interpolated the bands from 872 irreducible k-points. The sums over the Fermi surface are at 300 K, without spin–orbit coupling. The plasma frequency is Drude's, unscreened. All electrons are taken to have one mean free path λ, which isn't calculated. Correlations that make electrons heavier are left out.", "These are the figures of the magnetic order that is given, and can change much with that order.", "The remaining notes are on the crystal's structure and ground state.", "r²SCAN puts the magnetic metals Cr, Fe and Co too low in energy beside many of their compounds, so one that has been made can seem unstable, most of all where that element is among its competing phases.", "r²SCAN can give a metal moments that are too large, or that the real one lacks, and can choose the wrong order."], "values": {"plasma_frequency_eV": 2.94, "rms_fermi_velocity_1e5_m_per_s": 2.31, "resistivity_times_mean_free_path_1e-16_ohm_m2": 14.3, "lowest_plasma_frequency_eV": 2.39, "highest_plasma_frequency_eV": 3.58, "resistivity_times_mean_free_path_along_best_axis_1e-16_ohm_m2": 10.8, "resistivity_times_mean_free_path_along_worst_axis_1e-16_ohm_m2": 18.6}, "structure": {"cell": {"a": 4.196, "b": 7.092, "c": 6.925}, "sites": [["Co", "8i", 0, 0, 0.169], ["Ni", "8h", 0, 0.3329, 0], ["B", "8f", 0.25, 0.25, 0.25]], "relaxed_in": "r²SCAN", "starting_structure": "a calculated one, made by putting other elements into a structure from the Materials Project or the Crystallography Open Database and relaxing it with the learned potential PET-OMat"}, "ground_state": {"method": "r²SCAN", "program": "dft", "energy_above_hull_meV_per_atom": 20, "magnetic_order": "antiferromagnetic"}, "notes_on_the_results": {"notes": ["The plasma frequency is 3.58 eV along a, 2.71 along c and 2.39 along b, with a root mean square of 2.94. On their own k-mesh, these sums have 0.53 states per eV and atom at the Fermi level.", "The resistivity times λ is 10.8 × 10⁻¹⁶ Ω m² along a, 15.8 along c and 18.6 along b, with a harmonic mean of 14.3."]}, "run_times": {"this_property": ["r²SCAN single point with band energies, 6 runs (12 atoms, 864 k-points, spin-polarised): from 16 s (bands at 154 k-points) to 29 s (bands at 320 k-points) on 16 vCPUs (AMD EPYC), summing to 2.3 min.", "BoltzTraP2, band interpolation and Boltzmann transport, 3 runs (12 atoms, 14 bands): from 8 s (154 irreducible k-points) to 17 s (872 irreducible k-points) on 4 vCPUs (AMD EPYC), summing to 35 s.", "Together these used 39 vCPU-minutes."]}}